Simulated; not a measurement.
{"formula": "MgGe(SO4)3", "space_group": "R3c", "property": "effective masses", "method": {"name": "r²SCAN without spin–orbit coupling or phonons, as the bare bands' conductivity masses, averaged over each edge's carriers at 300 K", "program": "The DFT code and BoltzTraP2 26.3.1", "known_error": "We have no test on bands as narrow as its holes', whose masses depend strongly on the functional, and whose real carriers often hop as small polarons, while in our tests the electrons' masses of 12 semiconductors were 8% off HSE06's."}, "notes": ["A carrier's mass is the harmonic mean over directions.", "The distance to the next band is the least at one k-point, among the states within 0.1 eV of the edge.", "The remaining notes are on the crystal's structure and ground state.", "The gap in r²SCAN is typically 20 to 30% too narrow, by our tests."], "caution": "The crystal's structure or ground state is in some doubt; see the notes after the results.", "structure": {"cell": {"a": 8.139, "c": 22.682}, "sites": [["Mg", "6a", 0, 0, 0.0018], ["Ge", "6a", 0, 0, 0.2024], ["S", "18b", 0.0625, 0.3688, 0.2724], ["O", "18b", 0.0537, 0.2137, 0.5592], ["O", "18b", 0.0902, 0.207, 0.2543], ["O", "18b", 0.1009, 0.463, 0.6242], ["O", "18b", 0.1988, 0.4431, 0.3247]], "relaxed_in": "r²SCAN", "starting_structure": "a calculated one from the Materials Project"}, "values": {"electron_mass_mₑ": 0.46, "electron_masses_by_direction_mₑ": {"in the ab plane": 0.52, "along c": 0.38}, "electron_density_of_states_mass_mₑ": 0.46, "effective_density_of_conduction_states_at_300_K_per_cm3": 7.9e+18, "conduction_bottom_at": "Γ", "distance_to_the_next_conduction_band_eV": 2.97, "hole_mass_mₑ": 9.7, "hole_masses_by_direction_mₑ": {"in the ab plane": 16, "along c": 5.4}, "hole_density_of_states_mass_mₑ": 13, "effective_density_of_valence_states_at_300_K_per_cm3": 1.1e+21, "valence_top_at": "Γ", "distance_to_the_next_valence_band_eV": 0.0}, "ground_state": {"method": "r²SCAN", "program": "dft", "energy_above_hull_meV_per_atom": 3, "magnetic_order": "none"}, "notes_on_the_results": {"notes": ["Two bands meet at the valence top.", "The remaining notes are on the crystal's structure and ground state.", "The crystal's relaxation moved far from the starting structure."]}, "run_times": {"this_property": ["r²SCAN single point with band energies, 6 runs (34 atoms, 25 k-points): from 12 s (bands at 12 k-points) to 2.4 min (bands at 320 k-points) on 16 vCPUs (AMD EPYC), summing to 5.9 min.", "BoltzTraP2, band interpolation and Boltzmann transport (34 atoms, 11 bands, 177 irreducible k-points): 13 s on 4 vCPUs (Intel Xeon).", "Together these used 95 vCPU-minutes."]}}